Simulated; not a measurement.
{"formula": "Pd2SnSi", "space_group": "P2_1/m", "property": "plasma frequency and Fermi velocity", "method": {"name": "r²SCAN", "program": "The DFT code and BoltzTraP2 26.3.1", "known_error": "In our tests on 28 metals, its plasma frequencies missed the measured ones by 13% in the median and were mostly too high, most of all in the magnets Fe and FeSn, at 1.7 and 2.6 times the measured."}, "notes": ["BoltzTraP2 interpolated the bands from 1026 irreducible k-points. The sums over the Fermi surface are at 300 K, without spin–orbit coupling. The plasma frequency is Drude's, unscreened. All electrons are taken to have one mean free path λ, which isn't calculated. Correlations that make electrons heavier are left out.", "The remaining notes are on the crystal's structure and ground state.", "r²SCAN puts grey tin, the reference for Sn, about 0.1 eV per atom too far below white tin, the metal (against the real difference in Mehl et al., arXiv:2010.07168). So a metal's formation energy can be about 0.1 eV too high for each Sn atom, as our fit to measured intermetallics also finds, with a wide scatter. That changes its energy above the hull only where elemental Sn is a competing phase."], "values": {"plasma_frequency_eV": 5.43, "rms_fermi_velocity_1e5_m_per_s": 8.25, "resistivity_times_mean_free_path_1e-16_ohm_m2": 14.3, "lowest_plasma_frequency_eV": 5.01, "highest_plasma_frequency_eV": 5.97, "resistivity_times_mean_free_path_along_best_axis_1e-16_ohm_m2": 12.1, "resistivity_times_mean_free_path_along_worst_axis_1e-16_ohm_m2": 16.2}, "structure": {"cell": {"a": 5.802, "b": 3.678, "c": 6.506, "beta": 90.04}, "sites": [["Pd", "2e", 0.0078, 0.25, 0.2401], ["Pd", "2e", 0.4884, 0.25, 0.3284], ["Sn", "2e", 0.2981, 0.25, 0.9166], ["Si", "2e", 0.8015, 0.25, 0.5748]], "relaxed_in": "r²SCAN", "starting_structure": "a calculated one from the Open Quantum Materials Database"}, "ground_state": {"method": "r²SCAN", "program": "dft", "energy_above_hull_meV_per_atom": 33, "magnetic_order": "none"}, "notes_on_the_results": {"notes": ["The plasma frequency is 5.97 eV along b, 5.27 along [101] and 5.01 at 5° from [10−1], with a root mean square of 5.43. On their own k-mesh, these sums have 0.29 states per eV and atom at the Fermi level.", "The resistivity times λ is 12.1 × 10⁻¹⁶ Ω m² along b, 15.2 at 5° from [101] and 16.2 at 11° from [10−1], with a harmonic mean of 14.3."]}, "run_times": {"this_property": ["r²SCAN single point with band energies, 5 runs (8 atoms, 320 k-points): from 8 s (bands at 320 k-points) to 19 s (bands at 1,026 k-points) on 16 vCPUs (Intel Xeon), summing to 65 s.", "BoltzTraP2, band interpolation and Boltzmann transport, 3 runs (8 atoms, 5 bands): from 9 s (154 irreducible k-points) to 14 s (1,026 irreducible k-points) on 4 vCPUs (AMD EPYC), summing to 33 s.", "Together these used 20 vCPU-minutes."]}}